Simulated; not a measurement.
{"formula": "MnHfTiO6", "space_group": "P4_2nm", "property": "magnetic ordering temperature, exchange couplings and magnons", "method": {"name": "r²SCAN+U (U = 1.7 eV on Mn and 1.4 eV on Ti) fit to collinear orders' energies, with a classical Monte Carlo", "program": "The DFT code and UppASD 6.0.2", "known_error": "On oxides and fluorides with a U it was mostly too low, and came within a quarter of the measured ordering temperature for 7 of 9 in our first test but only 1 of 11 in a second, where it gave 0.1 to 2 times the measured one, and it was far too high for a ferromagnetic iodide."}, "notes": ["These values belong to the calculated collinear order, which may well not be the real one, and another order would have others.", "The couplings are from the energies of collinear orders, with the relaxed crystal held. 14 runs were made, in cells of up to 36 atoms. The k-meshes have 24 to 75 points.", "The model leaves out anisotropy, which can hold a collinear order against a small gain.", "The Curie–Weiss temperature is much rougher than an ordering temperature, and can have the wrong sign where couplings compete.", "A coupling's neighbours are the number of such pairs that an atom of its first site has, on average.", "With the same couplings, quantum spins S would have mean-field and Curie–Weiss temperatures (S + 1)/S times as large as these classical ones.", "With a U the couplings and magnons may still be too strong. Classical spins order too low, which can hide that in the temperature.", "The values leave out spin–orbit coupling.", "The remaining notes are on the crystal's structure and ground state.", "In our tests on oxides, the gap in r²SCAN with a U missed measured ones by 0.5 eV on average, and was about as often too wide as too narrow.", "r²SCAN+U can choose the wrong magnetic order, or give one to a crystal that really has none."], "caution": "Some of these results are doubtful; see the notes after them.", "values": {"neel_temperature_K": null, "mean_field_temperature_K": null, "curie_weiss_temperature_K": -13, "model_keeps_the_order": false, "magnon_bandwidth_meV": null, "mean_spins_with_what_they_induce_μB": {"Mn": 3.0}, "chief_couplings": [{"pair": "Mn–Mn", "distance_Å": 4.62, "neighbours": 4, "spins": "half opposed", "J_meV": -0.62}, {"pair": "Mn–Mn", "distance_Å": 5.59, "neighbours": 4, "spins": "half opposed", "J_meV": 0.43}, {"pair": "Mn–Mn", "distance_Å": 5.59, "neighbours": 4, "spins": "half opposed", "J_meV": -0.02}, {"pair": "Mn–Mn", "distance_Å": 6.53, "neighbours": 2, "spins": "opposed", "J_meV": -1.29}, {"pair": "Mn–Mn", "distance_Å": 9.07, "neighbours": 2, "spins": "parallel", "J_meV": 0.02}]}, "structure": {"cell": {"a": 4.616, "c": 9.071}, "sites": [["Mn", "2a", 0, 0, 0], ["Hf", "2a", 0, 0, 0.3322], ["Ti", "2a", 0, 0, 0.666], ["O", "4c", 0.1836, 0.1836, 0.8376], ["O", "4c", 0.1976, 0.1976, 0.1558], ["O", "4c", 0.2052, 0.2052, 0.5078]], "relaxed_in": "r²SCAN+U (U = 1.7 eV on Mn and 1.4 eV on Ti)", "starting_structure": "a calculated one from the Alexandria database"}, "ground_state": {"method": "r²SCAN+U", "program": "dft", "energy_above_hull_meV_per_atom": 58, "magnetic_order": "antiferromagnetic"}, "notes_on_the_results": {"notes": ["They are fitted to E = −Σ J e·e over pairs of unit vectors, so a positive J favours parallel spins. There are 5 couplings, out to 9.1 Å, which take in those of longer bonds. The fit has no separate term for 3 bonds within that reach, the shortest at 6.53 Å, so their couplings are either missing or taken in by others. The fit misses the energies by 0.01 meV per spin, where those energies span 4.6 meV per spin.", "All of one atom's couplings add up to: Mn +2.62 meV. In such a sum each counts as positive where it favours this order. In the model, parallel spins lie 3.0 meV per spin above this order, with the structure held.", "Cooled in UppASD, the model ends in a spiral or canted state, 0.20 meV per spin below this order. That gain is 13.5% of the cooled state's energy. In that state the Mn–Mn pairs at 4.62 Å that are parallel in this order have a mean cosine of −0.30, and the Mn–Mn pairs at 5.59 Å that are opposed in this order have a mean cosine of 0.00.", "In a classical Monte Carlo (UppASD) the cooled state orders at 3.1 K, against 12 K in mean field. Since that state isn't the collinear order that was calculated, neither of its temperatures is given as a value."]}, "run_times": {"this_property": ["r²SCAN+U single point, 5 runs (36 atoms, spin-polarised): from 20 s (24 k-points) to 26 s (36 k-points) on 16 vCPUs (AMD EPYC), summing to 1.9 min.", "r²SCAN+U single point, 9 runs (spin-polarised): from 19 s (18 atoms, 75 k-points) to 48 s (36 atoms, 24 k-points) on 4 vCPUs (AMD EPYC), summing to 5.3 min.", "UppASD, classical Heisenberg Monte Carlo temperature scan with the model's ground state (4 spins and 32 couplings per cell, supercells of some thousands of spins): 21 s on 16 vCPUs (Intel Xeon).", "Together these used 58 vCPU-minutes."]}}